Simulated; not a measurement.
{"material": "amorphous Ti₀.₆Si₀.₄O₂ on AlGaAs₂", "family": "amorphous insulators on silicon, germanium and other cubic channels", "design": {"channel": "AlGaAs2", "host": "Ti", "guest": "Si", "share": 0.4, "nitrogen": 0}, "what": "one cell of amorphous Ti₀.₆Si₀.₄O₂", "formula": "Ti21O70Si14", "method": "Quenched from the melt with the learned potential PET-MAD, which also gave the vibrations, and relaxed with its cell in r²SCAN (our DFT code). The gap with vibrations is from one snapshot, so its difference from the gap at rest is noisy. A gap is at Γ. It passes over one filled level for every 20 anions, and up to as many empty ones that are spread over fewer than ten atoms. The optical permittivity is from r²SCAN in VASP.", "check_against_measurements": {"summary": "This method failed its check, against internal photoemission from one group on 12 channels and photoemission from seven groups on silicon. Between channels, a change in the insulator's conduction edge over the channel's valence edge was 0.68 eV off (root mean square), where 0.5 was allowed and predicting no change gives 0.70. A change of insulator was 0.69 eV off for electrons, against 0.64, and 0.87 for holes, against 0.92. Without silica, both were about twice as far off as predicting no change. Against internal photoemission, the conduction edges of insulators other than silica lay 0.5 eV too low on silicon, on average, and 0.5 eV too high on germanium. Barriers for holes were 0.7 eV too high on average, and Al₂O₃'s and HfO₂'s on silicon 0.9 to 2.3 eV too high. Nine of the alloy channels weren't compared, SiGe among them. The channel's gap, which the barrier for electrons subtracts, is unchecked, as are the density, the permittivity and the bonds.", "properties": {}}, "caveats": ["By our own rule, a cell is partly crystallised if its cations' strongest Bragg peak is over half a perfect crystal's. Glassy ones have 0.15 to 0.4 of it, and some lie between.", "The hybrid's gaps of these glasses can miss those of real films by about 2 eV either way. Silica's is 9.9 eV against a measured 8.9 (Afanas'ev and Stesmans, 2000)."], "quench_ps": 13.8, "partly_crystallised": false, "density_g_cm3": 2.877, "optical_permittivity_zz": 3.522, "gap_ev": {"r2scan": 3.661, "hse06": 4.931, "dielectric_dependent_pbe0": 6.05, "dielectric_dependent_pbe0_with_vibrations": 5.577}, "cations": {"Si": {"anions_around": 4.0, "median_bond_angstrom": 1.624}, "Ti": {"anions_around": 5.095, "median_bond_angstrom": 1.866}}, "largest_force_left_ev_angstrom": 0.05, "structure_from_learned_potential": {"lattice_angstrom": [[11.425, 0.0, 0.0], [0.0, 11.425, 0.0], [0.0, 0.0, 11.425]], "sites_fractional": [["O", 0.6398, 0.3889, 0.5644], ["O", 0.2786, 0.1608, 0.6188], ["O", 0.6568, 0.738, 0.7787], ["O", 0.1533, 0.6199, 0.0322], ["O", 0.6948, 0.6286, 0.5525], ["O", 0.871, 0.3761, 0.3904], ["O", 0.6267, 0.7371, 0.0738], ["Ti", 0.9043, 0.2484, 0.2998], ["Ti", 0.642, 0.8138, 0.9391], ["O", 0.3992, 0.1246, 0.8552], ["Ti", 0.9656, 0.5191, 0.7842], ["O", 0.023, 0.9414, 0.2722], ["O", 0.3733, 0.7722, 0.0233], ["Ti", 0.73, 0.6064, 0.3846], ["Ti", 0.9571, 0.5713, 0.2781], ["O", 0.2703, 0.4343, 0.739], ["Si", 0.9783, 0.1542, 0.5305], ["O", 0.3148, 0.1416, 0.3832], ["O", 0.9911, 0.2233, 0.0141], ["O", 0.6389, 0.476, 0.3543], ["Si", 0.9181, 0.9703, 0.1814], ["Si", 0.3516, 0.8144, 0.8894], ["Ti", 0.7947, 0.0798, 0.7347], ["O", 0.0199, 0.7091, 0.2381], ["O", 0.7893, 0.3008, 0.1707], ["O", 0.2123, 0.8226, 0.2046], ["Ti", 0.4047, 0.252, 0.3039], ["O", 0.8071, 0.5405, 0.8596], ["O", 0.6105, 0.9607, 0.9916], ["O", 0.0345, 0.4462, 0.9146], ["Si", 0.8975, 0.9323, 0.9308], ["O", 0.6505, 0.1833, 0.0427], ["O", 0.0673, 0.4803, 0.6496], ["O", 0.3335, 0.5861, 0.1908], ["Ti", 0.8362, 0.2041, 0.0305], ["O", 0.5343, 0.1816, 0.2303], ["Si", 0.2433, 0.0912, 0.4968], ["O", 0.2702, 0.3608, 0.2697], ["O", 0.3086, 0.6872, 0.5634], ["Si", 0.0946, 0.8199, 0.2838], ["O", 0.7996, 0.8328, 0.9401], ["O", 0.2088, 0.1455, 0.9761], ["O", 0.4739, 0.3265, 0.4195], ["Ti", 0.9463, 0.4541, 0.5155], ["Ti", 0.4148, 0.1345, 0.6999], ["Si", 0.555, 0.4357, 0.4604], ["Si", 0.4429, 0.6468, 0.5849], ["O", 0.7053, 0.9572, 0.7044], ["O", 0.2089, 0.3407, 0.4909], ["O", 0.9987, 0.2911, 0.5677], ["Ti", 0.6658, 0.8159, 0.2109], ["O", 0.5676, 0.9396, 0.2201], ["Ti", 0.5648, 0.8691, 0.6926], ["Ti", 0.7575, 0.643, 0.6895], ["O", 0.0775, 0.4831, 0.3824], ["O", 0.383, 0.5015, 0.963], ["O", 0.8085, 0.8849, 0.2059], ["O", 0.8072, 0.5986, 0.2421], ["O", 0.8782, 0.1067, 0.1812], ["O", 0.6481, 0.736, 0.3444], ["O", 0.4811, 0.845, 0.836], ["O", 0.8886, 0.1458, 0.4201], ["Ti", 0.2642, 0.7046, 0.1137], ["Si", 0.0893, 0.4936, 0.0392], ["O", 0.0161, 0.6631, 0.8094], ["O", 0.8107, 0.3152, 0.9192], ["O", 0.7154, 0.2113, 0.7017], ["O", 0.4858, 0.0043, 0.652], ["O", 0.4716, 0.5452, 0.4918], ["O", 0.1025, 0.8145, 0.6557], ["Si", 0.6243, 0.3195, 0.6857], ["Ti", 0.2125, 0.8125, 0.5442], ["O", 0.494, 0.2673, 0.6815], ["O", 0.2899, 0.7054, 0.8236], ["O", 0.102, 0.0966, 0.4919], ["O", 0.8587, 0.4986, 0.6534], ["O", 0.8726, 0.7522, 0.6669], ["O", 0.8398, 0.0639, 0.9006], ["Ti", 0.3422, 0.4492, 0.1117], ["O", 0.465, 0.3674, 0.1633], ["O", 0.2761, 0.935, 0.8962], ["Ti", 0.5476, 0.0511, 0.11], ["O", 0.0618, 0.2707, 0.3036], ["Ti", 0.164, 0.3494, 0.6481], ["O", 0.92, 0.0829, 0.6393], ["O", 0.9699, 0.9444, 0.0504], ["O", 0.8953, 0.5928, 0.4413], ["O", 0.5144, 0.7709, 0.5809], ["O", 0.0024, 0.4823, 0.1472], ["Ti", 0.6281, 0.3116, 0.1335], ["Si", 0.3178, 0.0607, 0.9516], ["Ti", 0.1192, 0.2693, 0.9361], ["Si", 0.1567, 0.3647, 0.3598], ["O", 0.3936, 0.0492, 0.0706], ["Si", 0.9919, 0.7851, 0.736], ["O", 0.6369, 0.4087, 0.7942], ["O", 0.1273, 0.792, 0.4168], ["O", 0.1926, 0.3896, 0.0444], ["O", 0.6496, 0.4304, 0.0239], ["O", 0.1122, 0.2625, 0.7799], ["Si", 0.7257, 0.4293, 0.9035], ["O", 0.4622, 0.5862, 0.7136], ["Ti", 0.3462, 0.5508, 0.8147], ["O", 0.278, 0.9546, 0.5187], ["O", 0.9798, 0.8971, 0.822]]}, "structure_after_r2scan": {"lattice_angstrom": [[11.76, -0.05, 0.3], [-0.05, 11.281, -0.301], [0.3, -0.301, 10.973]], "sites_fractional": [["O", 0.632, 0.393, 0.5502], ["O", 0.2833, 0.1583, 0.6161], ["O", 0.6913, 0.7545, 0.7224], ["O", 0.1703, 0.6184, 0.042], ["O", 0.7166, 0.6859, 0.4752], ["O", 0.8728, 0.3858, 0.4023], ["O", 0.6482, 0.7183, 0.0139], ["Ti", 0.9014, 0.2449, 0.3143], ["Ti", 0.6738, 0.815, 0.898], ["O", 0.3804, 0.1455, 0.8621], ["Ti", 0.9501, 0.5369, 0.8068], ["O", 0.0003, 0.9308, 0.2914], ["O", 0.3868, 0.778, 0.0375], ["Ti", 0.6707, 0.6068, 0.3368], ["Ti", 0.9498, 0.5628, 0.2913], ["O", 0.258, 0.4437, 0.7359], ["Si", 0.9701, 0.156, 0.5532], ["O", 0.2933, 0.1373, 0.3734], ["O", 0.9792, 0.2418, 0.0191], ["O", 0.6236, 0.4261, 0.3149], ["Si", 0.909, 0.9567, 0.1905], ["Si", 0.3748, 0.8125, 0.8973], ["Ti", 0.7804, 0.1164, 0.7693], ["O", 0.0038, 0.7024, 0.242], ["O", 0.7928, 0.297, 0.1872], ["O", 0.1993, 0.817, 0.2205], ["Ti", 0.3851, 0.2522, 0.307], ["O", 0.8224, 0.5005, 0.9032], ["O", 0.6273, 0.9383, 0.0214], ["O", 0.0461, 0.4623, 0.9094], ["Si", 0.9172, 0.9353, 0.9299], ["O", 0.6572, 0.1693, 0.0728], ["O", 0.052, 0.4893, 0.6652], ["O", 0.3393, 0.5808, 0.1966], ["Ti", 0.8323, 0.1949, 0.0504], ["O", 0.5268, 0.1855, 0.2569], ["Si", 0.2315, 0.0863, 0.4979], ["O", 0.2596, 0.3571, 0.267], ["O", 0.3251, 0.677, 0.523], ["Si", 0.0766, 0.8122, 0.2966], ["O", 0.8248, 0.8316, 0.9134], ["O", 0.1966, 0.127, 0.9998], ["O", 0.4381, 0.3388, 0.4356], ["Ti", 0.9454, 0.4685, 0.5301], ["Ti", 0.411, 0.1471, 0.7003], ["Si", 0.5488, 0.422, 0.444], ["Si", 0.4526, 0.6513, 0.5619], ["O", 0.6903, 0.984, 0.7579], ["O", 0.1932, 0.335, 0.4958], ["O", 0.9884, 0.2963, 0.5908], ["Ti", 0.6517, 0.829, 0.1579], ["O", 0.5607, 0.9449, 0.2392], ["Ti", 0.5719, 0.8871, 0.6856], ["Ti", 0.8025, 0.6868, 0.6073], ["O", 0.0749, 0.4826, 0.3892], ["O", 0.3915, 0.4895, 0.9545], ["O", 0.7945, 0.8756, 0.2008], ["O", 0.8024, 0.5763, 0.2538], ["O", 0.8754, 0.0972, 0.1907], ["O", 0.5991, 0.7086, 0.2545], ["O", 0.5021, 0.841, 0.8334], ["O", 0.8868, 0.1458, 0.4387], ["Ti", 0.2756, 0.7037, 0.1269], ["Si", 0.0985, 0.4947, 0.0394], ["O", 0.9933, 0.6874, 0.8219], ["O", 0.7825, 0.2656, 0.8958], ["O", 0.7012, 0.2136, 0.6759], ["O", 0.4912, 0.0168, 0.65], ["O", 0.5178, 0.5647, 0.4533], ["O", 0.1442, 0.7931, 0.6755], ["Si", 0.6182, 0.3266, 0.6779], ["Ti", 0.2209, 0.799, 0.5318], ["O", 0.4867, 0.2851, 0.6885], ["O", 0.316, 0.7002, 0.8277], ["O", 0.0933, 0.0951, 0.5142], ["O", 0.8456, 0.5382, 0.6649], ["O", 0.9174, 0.7945, 0.6367], ["O", 0.849, 0.0607, 0.9256], ["Ti", 0.3428, 0.441, 0.1058], ["O", 0.4515, 0.3463, 0.155], ["O", 0.2995, 0.9319, 0.8986], ["Ti", 0.546, 0.0526, 0.1288], ["O", 0.0551, 0.2632, 0.3057], ["Ti", 0.1455, 0.3549, 0.6587], ["O", 0.9052, 0.0936, 0.6686], ["O", 0.9755, 0.9289, 0.0585], ["O", 0.9197, 0.6097, 0.4668], ["O", 0.5141, 0.7795, 0.5754], ["O", 0.012, 0.4778, 0.1536], ["Ti", 0.6237, 0.3121, 0.1654], ["Si", 0.3175, 0.064, 0.963], ["Ti", 0.1193, 0.2527, 0.9485], ["Si", 0.1465, 0.3603, 0.3617], ["O", 0.3995, 0.0598, 0.0767], ["Si", 0.016, 0.7998, 0.7342], ["O", 0.6437, 0.4137, 0.7948], ["O", 0.1057, 0.7835, 0.4334], ["O", 0.1949, 0.385, 0.0373], ["O", 0.6501, 0.4061, 0.0376], ["O", 0.1209, 0.2508, 0.7867], ["Si", 0.7247, 0.4001, 0.9082], ["O", 0.4626, 0.5717, 0.68], ["Ti", 0.3574, 0.5426, 0.8043], ["O", 0.2692, 0.9486, 0.5051], ["O", 0.0127, 0.9212, 0.8201]]}, "run_times": ["r²SCAN and HSE06 on the channel's crystal in our DFT code (8 atoms): 41 s on 16 vCPUs (AMD EPYC).", "melt, quench and vibrations of the glass with PET-MAD, 6 runs (105 atoms): 3,016 to 3,149 s each on 4 vCPUs (AMD EPYC).", "r²SCAN relaxation of the glass in our DFT code, 6 runs (105 atoms): 225 to 812 s each on 16 vCPUs (AMD EPYC, Intel Xeon).", "levels of the glass in our DFT code, once with HSE06 and twice with dielectric-dependent PBE0, 6 runs (105 atoms): 251 to 456 s each on 16 vCPUs (AMD EPYC, Intel Xeon).", "melt and quench of the insulator on the channel with PET-MAD, 10 runs (235 atoms): 505 to 1,388 s each on 16 vCPUs (AMD EPYC, Intel Xeon).", "r²SCAN relaxation of the stack in our DFT code, 10 runs (235 atoms): 285 to 1,510 s each on 16 vCPUs (AMD EPYC, Intel Xeon)."]}